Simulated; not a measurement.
{"formula": "BiAlSe3", "space_group": "Ama2", "property": "dielectric response", "method": {"name": "r²SCAN perturbation theory for the field, and r²SCAN+rVV10 finite displacements for the vibrations, at 0 K", "program": "dft", "known_error": "In our tests of r²SCAN on salts of Pb or Bi, without spin–orbit coupling, the static permittivity was typically 17% from the measured one and up to 68% (12 crystals), and no electronic permittivity under 10 was compared with a measurement."}, "notes": ["r²SCAN can greatly overstate the polar distortion of a salt of Pb or Bi, and the frequencies and the static permittivity may then be well off.", "The indices and the reflectance, at normal incidence, hold well below the gap and above the vibrations, and the polarisability is by Clausius and Mossotti's relation. A single permittivity is a mean over directions, and the single index and the reflectance follow from the mean electronic permittivity. The principal indices are listed lowest first, and the birefringence is their spread.", "Tensors have x along a and y in the plane of a and b, and a Born tensor is that of the atom at its site's listed position, with a row for each direction of the field. An element's sites are numbered in the structure's order.", "The listed frequencies are harmonic, at Γ and transverse, with each degenerate set given once. Stability away from Γ wasn't calculated.", "The remaining notes are on the crystal's structure and ground state.", "Without spin–orbit coupling, the gap in r²SCAN+rVV10 of a compound of Pb, Bi or Po can be far wider than the real one, as it is in PbTe and Bi₂Te₃.", "With spin–orbit coupling a gap in r²SCAN+rVV10 is usually too narrow, so it needn't be nearer the real one than the gap without."], "caution": "Some of these results are doubtful; see the notes after them.", "structure": {"cell": {"a": 4.016, "b": 22.27, "c": 6.526}, "sites": [["Bi", "4b", 0.25, 0.1628, 0], ["Al", "4b", 0.25, 0.3827, 0.0562], ["Se", "4b", 0.25, 0.0699, 0.7061], ["Se", "4b", 0.25, 0.286, 0.2143], ["Se", "4b", 0.25, 0.4079, 0.7059]], "relaxed_in": "r²SCAN+rVV10", "starting_structure": "a calculated one from the Alexandria database"}, "values": {"static_permittivity": 15.3, "electronic_permittivity": 7.56, "ionic_permittivity": 7.72, "refractive_index": 2.75, "principal_refractive_indices": [2.447, 2.831, 2.944], "birefringence": 0.497, "reflectance_below_the_gap": 0.218, "electronic_polarisability_Å3_per_formula_unit": 23.9, "static_permittivity_tensor": [[21.7, 0, 0], [0, 7.63, 0], [0, 0, 16.5]], "electronic_permittivity_tensor": [[8.67, 0, 0], [0, 5.99, 0], [0, 0, 8.02]], "born_charges_e": [{"site": "Bi", "mean": 4.2, "tensor": [[5.46, 0, 0], [0, 2.89, 0.19], [0, 0.57, 4.25]]}, {"site": "Al", "mean": 2.33, "tensor": [[2.45, 0, 0], [0, 0.91, -0.06], [0, -0.89, 3.62]]}, {"site": "Se1", "mean": -1.88, "tensor": [[-2.36, 0, 0], [0, -1.08, -0.78], [0, -0.79, -2.2]]}, {"site": "Se2", "mean": -2.44, "tensor": [[-2.74, 0, 0], [0, -2.07, -0.62], [0, -0.91, -2.52]]}, {"site": "Se3", "mean": -2.2, "tensor": [[-2.81, 0, 0], [0, -0.65, -0.68], [0, -0.62, -3.15]]}], "infrared_active_frequencies_cm-1": [32, 52, 68, 70, 75, 97, 103, 108, 133, 137, 138, 147, 149, 179, 180, 192, 194, 275, 333, 340, 396, 398], "permittivity_that_each_adds": [0.0, 0.52, 0.05, 0.08, 1.99, 0.2, 0.01, 1.44, 0.45, 1.44, 0.05, 0.24, 0.07, 0.08, 0.05, 0.05, 0.06, 0.46, 0.06, 0.03, 0.38, 0.01], "other_optical_frequencies_cm-1": [15, 73, 108, 133, 277], "highest_polar_longitudinal_frequency_cm-1": 426}, "ground_state": {"method": "r²SCAN+rVV10", "program": "dft", "energy_above_hull_meV_per_atom": 32, "magnetic_order": "none"}, "notes_on_the_results": {"notes": ["Light that passes straight through the layers has indices of 2.831 and 2.944, which differ by 0.113.", "For a field straight across the layers the static permittivity is 7.63. Of the 7.72 that the ions add to the mean permittivity, 1.99 comes from the vibration at 75 cm⁻¹ (kinetic energy 44% Se, 43% Bi and 13% Al), 1.44 from that at 108 cm⁻¹ (89% Se) and 1.44 from that at 137 cm⁻¹ (66% Se and 33% Bi). The lowest vibration that adds 0.1 or more is at 52 cm⁻¹ (53% Bi and 45% Se), and adds 0.52. The polar vibrations' mean frequency, weighted by what each adds and taken over inverse squares, is 95 cm⁻¹.", "The lowest optical vibration's kinetic energy is 52% Bi and 44% Se, and the highest one's 85% Al and 14% Se.", "The lowest frequency is too near zero to tell whether the crystal would distort, since for such a vibration a real one under 20 cm⁻¹ can't be told from an imaginary one.", "In this method a strain lowers the structure's energy, so it is mechanically unstable, and these values are for it undistorted."]}, "run_times": {"this_property": ["r²SCAN+rVV10 finite-difference Γ-point phonons with their ground state (10 atoms, 60 k-points): 7.7 min on 4 vCPUs (Intel Xeon Platinum 8488C).", "r²SCAN DFPT permittivity and Born charges with their ground state (10 atoms, 60 k-points, further k-points of its own for the field's response): 22 s on 16 vCPUs (AMD EPYC).", "Together these used 37 vCPU-minutes."]}}